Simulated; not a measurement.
{"formula": "Sr2CuSbS5", "space_group": "Cmc2_1", "property": "effective masses", "method": {"name": "r²SCAN without spin–orbit coupling or phonons, as the bare bands' conductivity masses, averaged over each edge's carriers at 300 K", "program": "The DFT code and BoltzTraP2 26.3.1"}, "notes": ["A carrier's mass is the harmonic mean over directions.", "The distance to the next band is the least at one k-point, among the states within 0.1 eV of the edge.", "Coordinates of k are in the reciprocal axes of the conventional cell.", "The remaining notes are on the crystal's structure and ground state.", "r²SCAN puts Cu's and Ag's filled d levels too high, so such a compound's gap is typically 0.6 to 1.1 eV too narrow, and can close."], "caution": "Some of these results are doubtful; see the notes after them.", "structure": {"cell": {"a": 4.002, "b": 18.29, "c": 11.365}, "sites": [["Sr", "4a", 0, 0.1135, 0], ["Sr", "4a", 0, 0.1138, 0.408], ["Cu", "4a", 0, 0.4466, 0.143], ["Sb", "4a", 0, 0.2232, 0.7081], ["S", "4a", 0, 0.0825, 0.7072], ["S", "4a", 0, 0.279, 0.0551], ["S", "4a", 0, 0.2795, 0.3595], ["S", "4a", 0, 0.3594, 0.7054], ["S", "4a", 0, 0.4988, 0.9651]], "relaxed_in": "r²SCAN", "starting_structure": "a calculated one from the Alexandria database"}, "values": {"electron_mass_mₑ": 0.91, "electron_masses_by_direction_mₑ": {"along a": 0.55, "along c": 0.77, "along b": 4.8}, "electron_density_of_states_mass_mₑ": 3.0, "effective_density_of_conduction_states_at_300_K_per_cm3": 1.3e+20, "conduction_bottom_at": "near k = (0.29, 1, 0)", "distance_to_the_next_conduction_band_eV": 0.15, "hole_mass_mₑ": 1.3, "hole_masses_by_direction_mₑ": {"along a": 0.54, "along c": 2.9, "along b": 7.8}, "hole_density_of_states_mass_mₑ": 3.1, "effective_density_of_valence_states_at_300_K_per_cm3": 1.4e+20, "valence_top_at": "Γ", "distance_to_the_next_valence_band_eV": 0.0}, "ground_state": {"method": "r²SCAN", "program": "dft", "energy_above_hull_meV_per_atom": 88, "magnetic_order": "none"}, "notes_on_the_results": {"notes": ["HSE06 puts the conduction bottom near k = (0.12, 0, 0), so the electrons' masses may differ from these.", "HSE06 puts the valence top at zone-boundary point k = (0, 1, 0), so the holes' masses may differ from these.", "The gap of these bands, 0.14 eV, is well under HSE06's with spin–orbit coupling, 0.39, so their edges may be other states than the real ones, or have other shapes."], "on_the_method": {"known_error": "These bands' gap is far from HSE06's, which our tests don't cover, and a light band's mass can then be off by a factor of two or more."}}, "run_times": {"this_property": ["r²SCAN single point with band energies, 6 runs (18 atoms, 81 k-points): from 16 s (bands at 34 k-points) to 54 s (bands at 320 k-points) on 16 vCPUs (AMD EPYC), summing to 3.7 min.", "r²SCAN single point with band energies (18 atoms, 81 k-points, bands at 1 k-point): 40 s on 4 vCPUs (AMD EPYC).", "BoltzTraP2, band interpolation and Boltzmann transport (18 atoms, 6 bands, 719 irreducible k-points): 21 s on 4 vCPUs (Intel Xeon).", "Together these used 63 vCPU-minutes."]}}